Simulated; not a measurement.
{"formula": "Tb2SiCl2", "space_group": "P-3m1", "property": "point defect", "of": {"defect": "Si on Cl's site"}, "method": {"name": "HSE06 supercell at one k-point, with the atoms held where r²SCAN+rVV10 left them after a search in PBEsol, and corrected for its size", "program": "VASP 6.6.1, with our DFT code for the band gap and the permittivities, and pydefect 0.10.1 for the correction", "known_error": "This sort of defect wasn't checked systematically, but donors' levels deeper than 0.1 eV were 0.3 eV from measured ones on average, and anion vacancies' 0.5 eV; those tests had no host whose gap r²SCAN closes."}, "notes": ["The remaining notes are on the crystal's structure and ground state.", "Tb is calculated as trivalent, with its 4f electrons held in the core, so their moment and levels are left out. Its PAW file is pslibrary's, regenerated with an added f projector that was set by agreement with VASP."], "caution": "Some of these results are doubtful; see the notes after them.", "structure": {"cell": {"a": 4.056, "c": 9.167}, "sites": [["Tb", "2d", "1/3", "2/3", 0.1772], ["Si", "1a", 0, 0, 0], ["Cl", "2d", "1/3", "2/3", 0.6533]], "relaxed_in": "r²SCAN+rVV10", "starting_structure": "a calculated one from the Open Quantum Materials Database"}, "values": {"host_band_gap_eV": 0.19, "stable_charges": [3, 2, 1, 0], "further_charges_may_be_stable": true, "transition_levels": [{"charges": "+3/+2", "above_valence_band_eV": 0.11, "below_conduction_band_eV": 0.08, "kind": "shallow donor"}, {"charges": "+2/+1", "above_valence_band_eV": 0.15, "below_conduction_band_eV": 0.03, "kind": "shallow donor"}, {"charges": "+1/0", "above_valence_band_eV": 0.19, "below_conduction_band_eV": 0.0, "kind": "shallow donor"}]}, "ground_state": {"method": "r²SCAN+rVV10", "program": "our DFT code", "energy_above_hull_meV_per_atom": 0, "magnetic_order_without_4f_moments": "none"}, "notes_on_the_results": {"notes": ["Charges from +3 to −3 were calculated, in a supercell of 50 atoms whose images lie 10.7 Å apart. There, at one mean-value k-point, away from Γ, VASP relaxed 20 defect structures with PBEsol, and then, with r²SCAN+rVV10, the best at each charge that the defect held. A relaxation stops, often at its first step in the second functional, once it is predicted to gain under 4 meV more in the first or 8 meV in the second, and that gain is counted. One that runs out of steps may have up to 50 meV left. The size correction (after Kumagai and Oba) uses a static permittivity of 6 to 36 by axis, from our DFT code's perturbation theory with r²SCAN. That functional gives this crystal next to no gap, so the permittivity is a rough one, from a coarse k-mesh that avoids the points of high symmetry.", "VASP then ran HSE06 on two of the defect's structures and on the perfect cell, with the atoms held. Those are the states that were stable in r²SCAN or might become so, and the hybrid hasn't tested any other charge. The valence-band top is the perfect cell's highest level, moved by r²SCAN's step from its k-point to the true top, and the gap of 0.2 eV is HSE06's by our DFT code. The 4f electrons of Tb are held in the core, so any band edge, level or trapping that they would bring is left out.", "As the Fermi level rises through the gap, the defect's charge goes from +3 to +2, then +1, then 0. (+3/+2) is shallow: no deeper state of its electron was found, and a hydrogen-like model with a calculated band mass of 0.25 free-electron masses binds it by roughly 0.076 eV. (+2/+1) is shallow: no deeper state of its electron was found, and a hydrogen-like model with a calculated band mass of 0.25 free-electron masses binds it by roughly 0.034 eV. (+1/0) is shallow: no deeper state of its electron was found, and a hydrogen-like model with a calculated band mass of 0.25 free-electron masses binds it by under 0.01 eV. No negative state was found to be stable in the gap.", "Counting from the valence-band top, the study from r²SCAN+rVV10's energies, in the same gap, has (+3/+2) shallow, about 0.076 eV from the conduction-band bottom by a hydrogen-like model; (+2/+1) shallow, about 0.034 eV from the conduction-band bottom by a hydrogen-like model; (+1/0) shallow, under 0.01 eV from the conduction-band bottom by a hydrogen-like model.", "At a charge of +3, it has 3 Si at 2.40 Å and 4 Tb at 2.79 to 2.81 Å, where Cl had 3 Tb at 2.81 Å, and lies 2.3 Å off the site.", "In HSE06 some of the charge is in a band at a charge of +2, so that state is left out.", "These further numbers aren't settled. A state at a charge of +2 isn't counted, since some of the charge is in a band. If it is counted, then by HSE06's own states, at +3 and +2, (+3/+2) lies 0.17 eV inside the conduction band. The energy of so spread an electron depends on the cell. At its one k-point, the perfect crystal's lowest empty level lies 0.59 eV above the conduction-band bottom, and the electron gains up to 0.10 eV by exchange with itself.", "No charge more positive than +3 was calculated, though it may reach one, so a level may be missing. At a charge of +3 it has moved so far that it is really an interstitial beside a vacancy. With so narrow a gap in r²SCAN the bands are far from parabolic, so the band mass is rough, and so is a shallow level's depth. Only the nearest neighbours are listed, so longer bonds may be left out.", "A shallow level's depth isn't the hybrid's own, since the model takes its mass and permittivity from the study in r²SCAN. The level (+3/+2) lies so near the valence-band top that the charge +3 may not be stable.", "In r²SCAN+rVV10 the crystal's bands meet or nearly do, so its step to the valence-band top is rough.", "The remaining notes are on the crystal's structure and ground state.", "The ground state's bands, in r²SCAN+rVV10, touch or overlap only slightly, and that functional can close a real gap."]}, "run_times": {"this_property": ["Our DFT code, r²SCAN single point, 2 runs (5 atoms): 5 s (72 k-points) and 11 s (882 k-points) on 4 vCPUs (Intel Xeon).", "Our DFT code, r²SCAN single point with band energies, 3 runs (5 atoms): from 5 s (196 k-points, bands at 4 k-points) to 18 s (450 k-points, bands at 207 k-points) on 4 vCPUs (Intel Xeon), summing to 30 s.", "Our DFT code, r²SCAN single point with band energies (5 atoms, 450 k-points, bands at 640 k-points): 15 s on 16 vCPUs (Intel Xeon).", "Our DFT code, HSE06 single point (5 atoms, 144 k-points): 20 s on 16 vCPUs (Intel Xeon).", "Our DFT code, HSE06 single point with band energies (5 atoms, 144 k-points, bands at 6 k-points): 51 s on 16 vCPUs (Intel Xeon).", "Our DFT code, r²SCAN DFPT permittivity and Born charges with their ground state (5 atoms, 81 k-points): 1.9 min on 4 vCPUs (Intel Xeon).", "Our DFT code, r²SCAN DFPT Γ-point phonons with their ground state (5 atoms, 81 k-points): 2.8 min on 4 vCPUs (Intel Xeon).", "pydefect, finite-size charge corrections, 24 runs: 2 to 4 s each on 4 vCPUs (AMD EPYC), summing to 70 s.", "Its runs, timed or not, include those on the perfect crystal, and the semilocal search for the defect's structures."]}}